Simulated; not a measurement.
{"formula": "BiRuO5", "space_group": "P1", "property": "band gap and magnetic moments under pressure", "method": {"name": "r²SCAN+rVV10, from cells of slightly less and more volume with the shape and atoms relaxed, at 0 K", "program": "dft", "known_error": "In our tests of r²SCAN on nine mostly stiff crystals without moments, the gap's dE/d ln V was on average 1.0 eV from the measured one and its dE/dP 7 meV per GPa, though a soft crystal's error per GPa can be many times that, and those tests say nothing of a magnet's slopes."}, "notes": ["Its molecules, chains or layers are only weakly bound to one another, so the modulus, and any slope per GPa, is rough.", "The slopes leave out spin–orbit coupling, which can change them.", "The remaining notes are on the crystal's structure and ground state.", "Without a U, the gap in r²SCAN+rVV10 of a compound with moments on an open d shell can be several times too narrow.", "The magnetic orders were compared without spin–orbit coupling, which is strong on Ru, and can change which is lowest.", "r²SCAN+rVV10 can choose the wrong magnetic order, or give one to a crystal that really has none."], "caution": "Some of these results are doubtful; see the notes after them.", "values": {"gap_slope_with_pressure_meV_per_GPa": null, "gap_slope_with_log_volume_eV": null, "least_direct_gap_slope_with_log_volume_eV": null, "log_moment_slope_with_log_volume": 0.28, "hydrostatic_bulk_modulus_GPa": 18.4}, "structure": {"cell": {"a": 5.632, "b": 5.713, "c": 8.092, "alpha": 111.01, "beta": 90.32, "gamma": 113}, "sites": [["Bi", "1a", 0, 0, 0], ["Bi", "1a", 0.4127, 0.7757, 0.6358], ["Ru", "1a", 0.4056, 0.6367, 0.0677], ["Ru", "1a", 0.7871, 0.3442, 0.5823], ["O", "1a", 0.0793, 0.3418, 0.5019], ["O", "1a", 0.0512, 0.743, 0.7529], ["O", "1a", 0.2399, 0.3286, 0.8787], ["O", "1a", 0.259, 0.4753, 0.215], ["O", "1a", 0.2801, 0.8886, 0.1281], ["O", "1a", 0.5765, 0.0014, 0.4353], ["O", "1a", 0.6277, 0.5061, 0.5052], ["O", "1a", 0.5832, 0.8164, 0.8846], ["O", "1a", 0.7112, 0.2635, 0.7703], ["O", "1a", 0.7385, 0.7283, 0.1396]], "relaxed_in": "r²SCAN+rVV10", "starting_structure": "a calculated one from the Alexandria database"}, "ground_state": {"method": "r²SCAN+rVV10", "program": "dft", "energy_above_hull_meV_per_atom": 159, "band_gap_eV": 0.28, "band_gap_with_spin_orbit_eV": 0.24, "magnetic_order": "antiferromagnetic"}, "notes_on_the_results": {"notes": ["With 1% less and more volume (steps of 0.01 in ln V), and the shape and atoms relaxed, in the same magnetic order, the pressure changes by +0.18 and −0.18 GPa, which is a bulk modulus of 18.4 GPa. Each 1% of volume changes a by 0.20%, b by 0.56% and c by 0.56%, and the angles too.", "The r²SCAN+rVV10 gap changes by −12 meV when squeezed and by +1 meV when stretched. Those make no single slope. The squeezed side alone gives a dE/d ln V of 1.19 eV and the stretched side 0.10, and neither counts as a result.", "The least direct gap changes by −10 meV when squeezed and by −3 meV when stretched. Those make no single slope. The squeezed side alone gives a dE/d ln V of 0.96 eV and the stretched side −0.25, and neither counts as a result.", "The integral of the spin density's size, which is 0.16 μB per atom, changes by −0.31% when squeezed and by +0.25% when stretched, so d ln m/d ln V is 0.28.", "The remaining notes are on the crystal's structure and ground state.", "The crystal's relaxation moved far from the starting structure."]}, "run_times": {"this_property": ["r²SCAN+rVV10 relaxation in a fixed cell, 11 runs (28 atoms, 96 k-points, spin-polarised): from 62 s (1 step) to 3.7 min (8 steps) on 16 vCPUs (AMD EPYC), summing to 30 min.", "r²SCAN+rVV10 single point with band energies, 3 runs (28 atoms, 96 k-points, bands at 184 k-points, spin-polarised): 2.3 to 2.8 min each on 16 vCPUs (AMD EPYC), summing to 7.7 min.", "Together these used 9.9 vCPU-hours."]}}